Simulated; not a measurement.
{"formula": "SrHfS3", "space_group": "Pnma", "property": "point defect", "of": {"defect": "interstitial Sr"}, "method": {"name": "r²SCAN supercell at one k-point, searched from several starting structures in PBEsol, corrected for its size, and set against HSE06's band edges", "program": "VASP 6.6.1, with our DFT code for the band edges and the permittivity, and pydefect 0.10.1 for the correction", "known_error": "This sort of defect wasn't checked systematically, but donors' levels deeper than 0.1 eV were 0.4 eV from measured ones on average, and anion vacancies' 0.6 eV; formation energies were 0.5 eV off for Schottky and Frenkel pairs, nearly all in halides, and a like calculation of neutral oxygen vacancies was 0.8 eV off."}, "notes": ["Charges from +2 to 0 were calculated, in a supercell of 60 atoms whose images lie 9.8 Å apart. There, at one mean-value k-point, away from Γ, VASP relaxed six defect structures with PBEsol, and then, with r²SCAN, the best at each charge that the defect held. A relaxation stops, often at its first step in the second functional, once it is predicted to gain under 4 meV more in the first or 8 meV in the second, and that gain is counted. One that runs out of steps may have up to 50 meV left. The size correction (after Kumagai and Oba) uses a static permittivity of 36 to 40 by axis.", "Only its likeliest places were calculated, so a lower one may have been missed. Only the nearest neighbours are listed, so longer bonds may be left out.", "The remaining notes are on the crystal's structure and ground state.", "The gap in r²SCAN is typically 20 to 30% too narrow, by our tests.", "With spin–orbit coupling a gap in r²SCAN is usually too narrow, so it needn't be nearer the real one than the gap without."], "caution": "Some of these results are doubtful; see the notes after them.", "structure": {"cell": {"a": 7.088, "b": 9.746, "c": 6.741}, "sites": [["Sr", "4c", 0.0768, 0.25, 0.4768], ["Hf", "4a", 0, 0, 0], ["S", "4c", 0.4823, 0.25, 0.5941], ["S", "8d", 0.1981, 0.548, 0.694]], "relaxed_in": "r²SCAN", "starting_structure": "a calculated one from the Materials Project"}, "values": {"host_band_gap_eV": 2.32, "stable_charges": [2, 1, 0], "further_charges_may_be_stable": true, "transition_levels": [{"charges": "+2/+1", "above_valence_band_eV": 2.31, "below_conduction_band_eV": 0.02, "kind": "shallow donor"}, {"charges": "+1/0", "above_valence_band_eV": 2.32, "below_conduction_band_eV": 0.0, "kind": "shallow donor"}], "formation_energy_with_fermi_level_at_valence_band_top_eV": {"+2": -1.05, "+1": 1.26, "0": 3.58}, "formation_energy_with_fermi_level_in_mid_gap_eV": 1.28, "growth_for_these_energies": {"favours_the_defect": "most", "chemical_potentials_from_elements_at_0_K_eV": {"Sr": -2.89}, "in_equilibrium_with": ["solid SrS from the Materials Project", "solid SrHf₃S₆ from our own calculations"]}, "opposite_growth": {"chemical_potentials_from_elements_at_0_K_eV": {"Sr": -4.97}, "in_equilibrium_with": ["solid HfS₃ from the Materials Project"], "adds_to_formation_energy_eV": 2.08}}, "ground_state": {"method": "r²SCAN", "program": "our DFT code", "energy_above_hull_meV_per_atom": 7, "magnetic_order": "none"}, "notes_on_the_results": {"notes": ["Aligned by the mean electrostatic potential, HSE06's valence-band top lies 0.35 eV below r²SCAN's, and its conduction-band bottom 0.14 eV above r²SCAN's, whose gap is 1.83 eV with the supercell's settings. These values leave out spin–orbit coupling, which narrows the ground state's gap by 0.11 eV. Unless it is said below, a deep level stays put while those edges move, so its depth changes by that edge's shift.", "The level (+2/+1) is shallow: no deeper state of its electron was found by a search that began in PBEsol, and a hydrogen-like model with a calculated band mass of 0.45 free-electron masses binds it by roughly 0.017 eV. The level (+1/0) is shallow: no deeper state of its electron was found by a search that began in PBEsol, and a hydrogen-like model with a calculated band mass of 0.45 free-electron masses binds it by under 0.01 eV.", "At a charge of +2, it has 6 S at 2.72 to 3.07 Å and 1 Sr at 2.98 Å, and one Sr atom has moved 1.0 Å away from it.", "From its element at 0 K, whatever else that would form, it costs 2.89 eV less.", "No run was made at a negative charge, since the search stops where PBEsol shows no level of the defect's own for more electrons, so such a state isn't ruled out.", "With the Fermi level less than 0.52 eV above the valence-band top its energy is below zero, so it would form until it had pushed the Fermi level back.", "The remaining notes are on the crystal's structure and ground state.", "The crystal lies 7 meV per atom above another structure of this formula, one from OQMD in space group Pnma too but with its atoms arranged differently."]}, "run_times": {"this_property": ["Our DFT code, r²SCAN single point (20 atoms, 24 k-points): 33 s on 4 vCPUs (AMD EPYC).", "Our DFT code, HSE06 single point with band energies (20 atoms, 24 k-points, bands at 5 k-points): 4.3 min on 16 vCPUs (AMD EPYC).", "Our DFT code, r²SCAN single point with band energies (20 atoms, 54 k-points, bands at 4 k-points): 37 s on 4 vCPUs (AMD EPYC).", "Our DFT code, r²SCAN DFPT Γ-point phonons, permittivity and Born charges with their ground state (20 atoms, 36 k-points, further k-points of its own for the field's response): 3.1 min on 16 vCPUs (AMD EPYC).", "pydefect, finite-size charge corrections, 5 runs: 2 to 3 s each on 4 vCPUs (AMD EPYC), summing to 11 s.", "Its runs, timed or not, include those on the perfect crystal, and any on an element, but not those behind its hull of competing phases."]}}